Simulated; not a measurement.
{"formula": "YAuAl3", "space_group": "I4mm", "property": "electron–phonon coupling and superconductivity", "method": {"name": "Harmonic phonons and their coupling to the electrons by linear response in r²SCAN, without spin–orbit coupling, and then the isotropic Eliashberg equations, with an assumed μ* of 0.13, the conventional value (arXiv:cond-mat/9604124), which we take at the phonons' root mean square energy", "program": "dft", "known_error": "In our tests on 39 superconductors it gave 0.3 to 5.5 times the measured transition temperature, and typically 1.3 times, on 20 its λ was typically 1.5 times the value inferred from experiment, and a few metals that hardly superconduct, or don't, got transitions of up to 12 K."}, "notes": ["The mesh of phonons stands for a supercell 12 Å wide. The electrons' smearing of 0.4 eV, with which the phonons were calculated, can hide a weak charge-density wave. For the sums over the Fermi surface, the phonons and their coupling were interpolated onto a much denser mesh.", "Spin–orbit coupling is left out, which may matter with Au.", "A transition temperature of zero means that none was found down to 0.1 K."], "values": {"electron_phonon_coupling_lambda": 0.27, "lambda_by_the_element_that_moves": {"Y": 0.08, "Au": 0.09, "Al": 0.11}, "three_lowest_branches_share_of_lambda_percent": 40, "most_strongly_coupled_share_of_the_zone_that_gives_half_of_lambda_percent": 38, "superconducting_temperature_K": 0.0, "superconducting_temperature_at_other_mu_star_K": {"0.10": 0, "0.16": 0}, "superconducting_temperature_anisotropic_K": 0.0, "sommerfeld_coefficient_with_phonon_enhancement_mJ_per_K2_per_mol_of_formula_units": 3.6, "states_of_both_spins_at_fermi_level_per_eV_per_atom": 0.24, "plasma_energy_eV": 4.3, "root_mean_square_fermi_speed_1e6_m_per_s": 0.76, "coupling_weighted_logarithmic_mean_phonon_energy_meV": 14, "coupling_weighted_root_mean_square_phonon_energy_meV": 22, "lambda_times_mean_square_phonon_energy_meV2": 130, "phonon_energy_below_which_half_of_lambda_lies_meV": 13, "highest_phonon_energy_meV": 48}, "structure": {"cell": {"a": 4.183, "c": 11.106}, "sites": [["Y", "2a", 0, 0, 0], ["Au", "2a", 0, 0, 0.371], ["Al", "2a", 0, 0, 0.5913], ["Al", "4b", 0, 0.5, 0.24]], "relaxed_in": "r²SCAN", "starting_structure": "a calculated one, made by putting other elements into a structure from the Materials Project or the Crystallography Open Database and relaxing it with the learned potential PET-OMat"}, "ground_state": {"method": "r²SCAN", "program": "dft", "energy_above_hull_meV_per_atom": 0, "magnetic_order": "none"}, "notes_on_the_results": {"notes": ["With an eighth of the points on the mesh for the Fermi surface, λ comes out 1% lower. The full mesh's density of states is within 3% of the converged one. The phonons' own mesh wasn't refined. At q = (0.5, 0, 0.5) in the reciprocal axes of the cell that is given, where a distortion would double the primitive cell, the phonons are merely interpolated, so an instability there could be missed."]}, "run_times": {"this_property": ["r²SCAN single point, 2 runs (5 atoms): 5 s (100 k-points) and 11 s (864 k-points) on 4 vCPUs (Intel Xeon).", "r²SCAN relaxation (5 atoms, 400 k-points, 2 steps): 8 s on 4 vCPUs (Intel Xeon).", "r²SCAN DFPT electron–phonon coupling with its ground state, Boltzmann resistivity and Eliashberg equations (5 atoms, 432 k-points, 16-point q-mesh, 8,192-point fine k- and q-mesh): 54 min on 16 vCPUs (Intel Xeon).", "Together these used 14 vCPU-hours."]}}